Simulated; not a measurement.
{"formula": "LaY3Cr4O12", "space_group": "Pm", "property": "a calculation that gave no result", "of": {"calculation": "magnetocrystalline anisotropy", "settings": {"functional": "r2SCAN", "self-consistent": false}}, "method": {"name": "magnetocrystalline anisotropy, for the crystal as relaxed in r²SCAN+U (U = 1 eV on Cr)", "program": "dft"}, "notes": ["The remaining notes are on the crystal's structure and ground state.", "In our tests on oxides, the gap in r²SCAN with a U missed measured ones by 0.5 eV on average, and was about as often too wide as too narrow.", "r²SCAN+U can choose the wrong magnetic order, or give one to a crystal that really has none."], "structure": {"cell": {"a": 5.317, "b": 7.621, "c": 5.53, "beta": 90.06}, "sites": [["La", "1a", 0.0008, 0, -0.0003], ["Y", "1a", 0.4741, 0, 0.5125], ["Y", "1b", 0.5067, 0.5, 0.3907], ["Y", "1b", 0.9749, 0.5, 0.8854], ["Cr", "2c", 0.4898, 0.2542, 0.9523], ["Cr", "2c", 0.9928, 0.2534, 0.4504], ["O", "1a", 0.5647, 0, 0.9167], ["O", "1a", 0.8883, 0, 0.4368], ["O", "1b", 0.0952, 0.5, 0.4832], ["O", "1b", 0.3853, 0.5, 0.9903], ["O", "2c", 0.1961, 0.209, 0.7428], ["O", "2c", 0.3006, 0.2021, 0.2573], ["O", "2c", 0.6933, 0.3063, 0.6559], ["O", "2c", 0.7929, 0.3066, 0.1527]], "relaxed_in": "r²SCAN+U (U = 1 eV on Cr)", "starting_structure": "a guess, made by putting other elements into another crystal's structure, and relaxing or resizing it with learned potentials"}, "ground_state": {"method": "r²SCAN+U", "program": "dft", "energy_above_hull_meV_per_atom": 13, "magnetic_order": "antiferromagnetic"}, "notes_on_the_results": {"notes": ["The anisotropy is not settled, since spin–orbit coupling cants the spins or mixes the levels too strongly for second variation to hold. Second variation gives K = 1.29 MJ/m³, which isn't given as a value. Spin–orbit coupling is added to the collinear state by second variation. In r²SCAN the spin moments within atomic spheres are Cr1 ±2.33, Cr2 ±2.34 μB. This calculation leaves out the U, so its moments and gap differ from the ground state's. Without spin–orbit coupling, and on a rough k-mesh, the gap is about 2.5 eV. The finest k-mesh has 432 points, with 128 empty bands and a smearing of 0.05 eV."]}, "run_times": {"this_calculation": ["r²SCAN single point with force-theorem magnetic anisotropy, 2 runs (20 atoms, 54 k-points, spin-polarised): 74 s and 7.6 min (432-point k-mesh for the non-self-consistent bands) on 16 vCPUs (AMD EPYC).", "pymatgen, Ewald sums of magnetic dipoles: 2 s on 4 vCPUs (AMD EPYC).", "Together these used 2.4 vCPU-hours."]}}